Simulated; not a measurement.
{"formula": "RbKHgCl4", "space_group": "P2_1/m", "property": "Bader charges", "method": {"name": "r²SCAN+rVV10, with Bader's analysis of the density", "program": "our DFT code", "known_error": "In our tests on over 100 crystals, our DFT code's and VASP's mean charges of an element differed by 0.01 e in the median, and by about 0.3 e at most, in perchlorates, where our DFT code's match a calculation with all the electrons."}, "notes": ["A Bader charge is not an oxidation state: in a salt it's usually smaller, and in an alloy it also counts how the atoms share the space.", "Our own script averages the atoms' charges, and gives any maximum of the density on a bond between two like atoms of a non-metal or metalloid to those atoms.", "The values leave out spin–orbit coupling.", "The remaining notes are on the crystal's structure and ground state.", "The gap of a halide in r²SCAN+rVV10 is typically 25 to 35% too narrow, by our tests."], "structure": {"cell": {"a": 7.284, "b": 7.045, "c": 8.851, "beta": 107.7}, "sites": [["Rb", "2e", 0.2449, 0.25, 0.0556], ["K", "2e", 0.2228, 0.25, 0.5602], ["Hg", "2e", 0.7572, 0.25, 0.6821], ["Cl", "2e", 0.5547, 0.25, 0.4016], ["Cl", "2e", 0.5774, 0.25, 0.8795], ["Cl", "4f", -0.007, 0.0112, 0.2576]], "relaxed_in": "r²SCAN+rVV10", "starting_structure": "a calculated one from the Alexandria database"}, "values": {"mean_charges_e": {"Rb": 0.88, "K": 0.87, "Hg": 0.83, "Cl": -0.64}, "mean_basin_volumes_Å3": {"Rb": 28.4, "K": 21.3, "Hg": 23.8, "Cl": 35.2}}, "ground_state": {"method": "r²SCAN+rVV10", "program": "our DFT code", "energy_above_hull_meV_per_atom": 42, "magnetic_order": "none"}, "run_times": {"this_property": ["Our DFT code, r²SCAN+rVV10 single point with Bader charges (14 atoms, 96 k-points): 16 s on 16 vCPUs (Intel Xeon)."]}}